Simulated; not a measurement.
{"formula": "K2VTe3", "space_group": "P-1", "property": "electric field gradients and quadrupole couplings", "method": {"name": "r²SCAN+rVV10", "program": "dft", "known_error": "In our tests on 74 crystals, none a known magnet or with a U, 83 quadrupole couplings lay typically 10% from the measured ones, but small ones can be far off, and in four salts with nearly degenerate d orbitals Fe's Mössbauer splittings were mostly 1.6 to 3 times too large."}, "notes": ["The gradients are for atoms at rest. Vzz is the tensor's principal value of largest size. A coupling is the size of eQVzz/h, for the isotope's tabulated quadrupole moment Q (Stone, IAEA, INDC(NDS)-0833, 2021). A site's number counts its element's sites in the structure's order.", "Spin–orbit coupling is left out, which can move the gradients at and beside Te. In our tests it moved some heavy elements' by next to nothing, and Bi's in Bi₂Se₃ by over half.", "The gradients are those of the magnetic state, whose order, uneven filling of the orbitals or slight distortion can give a site a gradient or an asymmetry that the structure's symmetry forbids. Where it makes a site's atoms differ, the largest is given. An NQR line leaves out the hyperfine field of that order, which would split it.", "The remaining notes are on the crystal's structure and ground state.", "Without a U, the gap in r²SCAN+rVV10 of a compound with moments on an open d shell can be several times too narrow.", "r²SCAN+rVV10 can choose the wrong magnetic order, or give one to a crystal that really has none."], "caution": "Some of these results are doubtful; see the notes after them.", "structure": {"cell": {"a": 7.316, "b": 7.628, "c": 9.043, "alpha": 73.57, "beta": 70.87, "gamma": 69.73}, "sites": [["K", "2i", 0.0905, 0.1837, 0.1374], ["K", "2i", 0.3757, 0.5238, 0.3144], ["V", "2i", 0.3683, 0.0508, 0.6753], ["Te", "2i", 0.136, 0.3706, 0.7216], ["Te", "2i", 0.2763, 0.9169, 0.4842], ["Te", "2i", 0.3856, 0.8125, 0.9274]], "relaxed_in": "r²SCAN+rVV10", "starting_structure": "a calculated one from the Open Quantum Materials Database"}, "values": {"sites": {"K1": {"Vzz_1e21_V_per_m2": 0.68, "asymmetry": 0.56, "isotope": "39K", "quadrupole_coupling_size_MHz": 0.986, "highest_NQR_line_MHz": 0.518}, "K2": {"Vzz_1e21_V_per_m2": -0.84, "asymmetry": 0.67, "isotope": "39K", "quadrupole_coupling_size_MHz": 1.23, "highest_NQR_line_MHz": 0.659}, "V": {"Vzz_1e21_V_per_m2": 4.68, "asymmetry": 0.67, "Vzz_axis": "at 34° to its shortest bond (to Te)", "isotope": "51V", "quadrupole_coupling_size_MHz": 5.89, "highest_NQR_line_MHz": 1.2}, "Te1": {"Vzz_1e21_V_per_m2": 5.69, "asymmetry": 0.89}, "Te2": {"Vzz_1e21_V_per_m2": -3.65, "asymmetry": 0.94}, "Te3": {"Vzz_1e21_V_per_m2": 6.08, "asymmetry": 0.67}}}, "ground_state": {"method": "r²SCAN+rVV10", "program": "dft", "energy_above_hull_meV_per_atom": 39, "magnetic_order": "antiferromagnetic"}, "notes_on_the_results": {"notes": ["By Löwdin's projections, V's d orbitals hold 3.82 electrons, and dxy + dx²−y² − (dxz + dyz)/2 − dz² is +0.37, with z along the axis of Vzz. These counts move charge from anions to cations, so they compare only between sites with like neighbours, and to about 0.03 electron. A positive imbalance makes Vzz more positive, but uneven p orbitals, which aren't counted, often outweigh it.", "Where the asymmetry is near 1, Vzz's sign and axis say little.", "The remaining notes are on the crystal's structure and ground state.", "Against the structure on which the magnetic orders were first compared, the lowest one's relaxation strains the crystal by up to 1.5% and shifts atoms by up to 0.09 Å."]}, "run_times": {"this_property": ["r²SCAN+rVV10 single point with electric field gradients (24 atoms, 50 k-points, spin-polarised): 74 s on 16 vCPUs (AMD EPYC).", "r²SCAN+rVV10 single point (24 atoms, 50 k-points, spin-polarised): 73 s on 16 vCPUs (AMD EPYC).", "Together these used 39 vCPU-minutes."]}}